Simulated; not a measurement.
{"formula": "K3In2RhO6", "space_group": "C2/m", "property": "relaxed structure and formation energy", "method": {"name": "r²SCAN", "program": "dft", "known_error": "On oxides and halides in our tests, it missed measured formation enthalpies by 0.07 eV per atom and volumes by 1% on average. Its competing phases and elements may have used any of our builds. Put on one zero, their energies agreed within 0.13 meV per atom in nine of ten, but about one magnetic run in fifty ended in another state."}, "notes": ["A learned potential took the relaxation's first steps, and DFT finished it. No distortion of lower symmetry was looked for, except any that an order of spins or orbitals brings, so the crystal may be unstable against one.", "The hull is built from a list of measured and predicted phases of these elements, in the same method. Most of those were relaxed by a learned potential and then loosely by DFT, which in a few left the potential's cell as it was.", "In our tests the cohesive energies of 22 transition metals missed by 0.4 eV per atom on average, and a compound carries its elements' errors in proportion.", "A label such as K1 counts that element's sites, in the structure's order.", "The formation energy is relative to bcc K, tetragonal In, fcc Rh and O₂ molecules.", "Our list of phases has no other structure of this formula, so none was compared.", "The gap of an oxide of Zn, Cd, In or tetravalent Sn in r²SCAN is often half the real one."], "values": {"formation_energy_eV_per_atom": -1.623, "energy_above_hull_meV_per_atom": 13, "cohesive_energy_eV_per_atom": 4.11, "band_gap_eV": 2.14, "gap_is_direct": false, "least_direct_gap_eV": 2.29, "density_g_per_cm3": 5.46, "volume_Å3_per_atom": 13.84, "magnetic_order": "none", "dimensions_of_bonding": 3, "is_polar": false, "nearest_neighbours_Å": {"Rh–O": 2.11, "In–O": 2.21, "K–O": 2.65}, "neighbours": {"K1": "6 O (4 at 2.66 and 2 at 2.74 Å)", "K2": "6 O (4 at 2.65 and 2 at 2.75 Å)", "In": "6 O at 2.21 Å [InO₆ octahedron, angles 79 to 98°]", "Rh": "6 O at 2.11 Å [RhO₆ octahedron, angles 84 to 96°]", "O1": "1 Rh at 2.11 Å, 2 In at 2.21 Å and 3 K (2 at 2.65 and 1 at 2.74 Å)", "O2": "1 Rh at 2.11 Å, 2 In at 2.21 Å and 3 K (1 at 2.65, 1 at 2.66 and 1 at 2.75 Å)"}, "shortest_distances_of_other_pairs_Å": {"K–K": 3.22, "In–Rh": 3.27, "In–In": 3.27, "K–Rh": 3.53, "K–In": 3.54}, "lowest_mixture_of_other_formulas": [{"formula": "KInO2", "space_group": "R-3m", "share_of_atoms": 0.667, "formation_energy_eV_per_atom": -1.816, "structure_is_from": "the Materials Project"}, {"formula": "KRhO2", "space_group": "R-3m", "share_of_atoms": 0.333, "formation_energy_eV_per_atom": -1.278, "structure_is_by_analogy": true}], "energy_above_that_mixture_meV_per_atom": 13}, "structure": {"cell": {"a": 5.66, "b": 9.802, "c": 6.278, "beta": 107.47}, "sites": [["K", "2a", 0, 0, 0], ["K", "4g", 0, 0.3356, 0], ["In", "4h", 0, 0.1668, 0.5], ["Rh", "2d", 0, 0.5, 0.5], ["O", "4i", 0.241, 0, 0.6808], ["O", "8j", 0.22, 0.3404, 0.6814]], "relaxed_in": "r²SCAN", "before_relaxation": {"source": "a calculated one from the Alexandria database", "space_group": "C2/m", "cell": {"a": 5.759, "b": 9.973, "c": 6.339, "beta": 107.61}, "sites": [["K", "2a", 0, 0, 0], ["K", "4g", 0, 0.3357, 0], ["In", "4h", 0, 0.1668, 0.5], ["Rh", "2d", 0, 0.5, 0.5], ["O", "4i", 0.2424, 0, 0.6808], ["O", "8j", 0.2193, 0.3411, 0.6814]]}}, "notes_on_the_results": {"notes": ["Through its 6 O, In shares edges with 3 In and 3 Rh. Through its 6 O, Rh shares edges with 6 In. That count leaves out K.", "No moments survive from a start with parallel spins.", "The band gap is indirect, from the zone-boundary point k = (0, 1, 0.5) to Γ. The least direct gap lies at Γ. Here k is in the reciprocal axes of the conventional cell."]}, "run_times": {"relaxation_and_ground_state": ["The learned potential PET-MAD, first guess at the structure, which DFT may not use (12 atoms): 12 s on 4 vCPUs (AMD EPYC).", "r²SCAN single point, 2 runs (12 atoms): 15 s (63 k-points, spin-polarised) and 38 s (240 k-points) on 4 vCPUs (Intel Xeon).", "r²SCAN relaxation (12 atoms, 63 k-points, 6 steps): 28 s on 4 vCPUs (Intel Xeon).", "r²SCAN single point with band energies (12 atoms, 63 k-points, bands at 135 k-points): 13 s on 16 vCPUs (Intel Xeon).", "r²SCAN single point with band energies (12 atoms, 63 k-points, bands at 42 k-points): 15 s on 4 vCPUs (Intel Xeon).", "Together these used 11 vCPU-minutes."]}}